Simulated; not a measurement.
{"formula": "MgNiBi", "space_group": "P4/nmm", "property": "electric field gradients and quadrupole couplings", "method": {"name": "r²SCAN", "program": "our DFT code", "known_error": "In our tests on 74 crystals, 83 quadrupole couplings of various elements lay typically 10% from the measured ones, and within 25% four times in five, though small ones can be far off."}, "notes": ["The gradients are for atoms at rest. Vzz is the tensor's principal value of largest size. A coupling is the size of eQVzz/h, for the isotope's tabulated quadrupole moment Q (Stone, IAEA, INDC(NDS)-0833, 2021, and for Bi arXiv:2503.19488). The gradients are calculated with harder PAW data than usual, which can change the gradients at elements other than Bi by about a tenth.", "Spin–orbit coupling is left out, which can move the gradients at and beside Bi. In our tests it moved some heavy elements' by next to nothing, and Bi's in Bi₂Se₃ by over half.", "The gradient at Ni is less sure than the known error says. In our repeats of gradients over 0.3 × 10²¹ V/m² that passed our other checks, our DFT code's and VASP's sizes differed by over a quarter at 17 of 48 sites of Ni and 12 of 44 of Ir, against 4% of all others."], "caution": "Some of these results are doubtful; see the notes after them.", "structure": {"origin_choice": 2, "cell": {"a": 4.34, "c": 6.262}, "sites": [["Mg", "2c", 0.25, 0.25, 0.2495], ["Ni", "2a", 0.75, 0.25, 0], ["Bi", "2c", 0.25, 0.25, 0.7353]], "relaxed_in": "r²SCAN", "starting_structure": "a calculated one from the Alexandria database"}, "values": {"sites": {"Mg": {"Vzz_1e21_V_per_m2": 0.31, "asymmetry": 0.0, "isotope": "25Mg", "quadrupole_coupling_size_MHz": 1.47, "highest_NQR_line_MHz": 0.442}, "Ni": {"Vzz_1e21_V_per_m2": 1.07, "asymmetry": 0.0, "isotope": "61Ni", "quadrupole_coupling_size_MHz": 4.19, "highest_NQR_line_MHz": 2.09}, "Bi": {"Vzz_1e21_V_per_m2": -22.3, "asymmetry": 0.0, "Vzz_axis": "along c (towards a neighbouring Mg)", "isotope": "209Bi", "quadrupole_coupling_size_MHz": 228, "highest_NQR_line_MHz": 38.0}}}, "ground_state": {"method": "r²SCAN", "program": "our DFT code", "energy_above_hull_meV_per_atom": 49, "magnetic_order": "none"}, "notes_on_the_results": {"notes": ["By Löwdin's projections, Bi's p orbital along the axis of Vzz holds 1.46 electrons, and the two across it 1.36 each on average. These counts move charge from anions to cations, so they compare only between sites with like neighbours, and to about 0.03 electron. In our tests an imbalance of under 0.2 electron followed the gradient poorly.", "At Mg and Ni, a coarser mesh of k-points may change the gradient by up to a quarter, or by 0.04 × 10²¹ V/m² where it is small.", "The remaining notes are on the crystal's structure and ground state.", "The crystal lies 49 meV per atom above another structure of this formula, one from the Materials Project in space group F-43m."]}, "run_times": {"this_property": ["Our DFT code, r²SCAN single point with electric field gradients (6 atoms, 3,388 k-points, 800 eV cutoff): 54 s on 16 vCPUs (Intel Xeon).", "Our DFT code, r²SCAN single point with electric field gradients (6 atoms, 1,620 k-points, 800 eV cutoff): 56 s on 4 vCPUs (Intel Xeon).", "Our DFT code, r²SCAN single point (6 atoms, 720 k-points): 16 s on 4 vCPUs (Intel Xeon).", "Together these used 19 vCPU-minutes."]}}